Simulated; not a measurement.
{"material": "amorphous SiO₂/largely crystalline HfO₂ with an oxide layer of 75% Al and 25% Te", "family": "dipole layers between amorphous silica and largely crystalline hafnia", "design": {"dopant": "Al", "codopant": "Te", "share": 25}, "added_cations_1e14_per_cm2": {"Al": 5.44, "Te": 1.81}, "method": "Learned potentials made this structure. NEP89 quenched the two films, and PET-MAD relaxed them, and then, with every mass set to 25 u, melted the middle of the stack at 5000 K, held it at 3200 K for 4.5 ps, cooled it to 1400 K in 9 ps and then to 100 K, and relaxed it. r²SCAN at 500 eV (PAW, Γ point, dipole correction) then relaxed it for up to 12 steps, towards 0.12 eV/Å. Atoms tagged 0 stayed where the potentials put them, and those tagged 2 moved as one body. The undoped stacks' and crystalline oxides' values were calculated beforehand in the DFT code, with the same PAW files. A threshold shift is the vacuum step of a blank, which is the same stack with a layer of HfO₂, less this stack's.", "check_against_measurements": "This method missed its check: for six elements, differences between mean shifts were 0.32 V off, where 0.25 was allowed and predicting no change gives 0.44. That supports a large change's direction, and not its size. The other quantities are unchecked. Measured with Al alone, in other stacks: +40 mV for each 10¹⁴/cm² (Suarez-Segovia et al., IEEE Electron Device Letters), and +0.12 V for 0.56 nm of its oxide (Zheng et al., IEEE Transactions on Electron Devices, 2022). No measured shift was compared for Te.", "limits": "There is no silicon channel, gate metal or fixed charge, and the layer was put at the interface by hand. The potentials have no explicit long-range electrostatics. PET-MAD's energies favour large dipoles more than r²SCAN's do, so it probably exaggerates differences between layers. The slab's free faces can set its gap. The melt's height is fixed by an assumed volume for each oxide, which the added thickness mostly repeats.", "note": "This is one small glass. Its step scatters from glass to glass by 0.6 to 1.2 V, depending on the layer, so only the mean of many is a prediction. A state's shares are as the DFT code divides it among the atoms, and another division would give other shares.", "zero_of_the_shifts": "The blank only adds HfO₂ to HfO₂, which should shift nothing, yet its vacuum step lies 0.26 ± 0.05 V from that of the stack with no layer, for an unknown cause. So the zero of these shifts is unsure by about that much, and those from the blank were mostly more negative than the measured ones. This layer's mean shift is negative from the blank and positive from the stack with no layer, so the calculation doesn't show which way it moves a threshold.", "threshold_shift_of_all_cells_V": {"mean": -0.056, "standard_error": 0.079, "cells": 127, "mean_from_the_stack_with_no_layer": 0.21}, "r2SCAN": {"vacuum_step_hafnia_less_silica_eV": -0.952, "slab_gap_eV": 2.127, "highest_filled_state_shares": {"O": 0.94, "Si": 0.0, "Hf": 0.04, "Al": 0.02, "Te": 0.0}, "lowest_empty_state_shares": {"O": 0.43, "Si": 0.02, "Hf": 0.01, "Al": 0.01, "Te": 0.54}, "threshold_shift_V": 0.204, "largest_force_left_eV_per_angstrom": 0.067, "dopants": {"Al": {"effective_coordination_number": 4.16, "oxygen_bond_angstrom": 1.788, "share_of_its_oxygens_on_Si": 0.27, "share_of_its_oxygens_on_Hf": 0.68}, "Te": {"effective_coordination_number": 3.46, "oxygen_bond_angstrom": 1.96, "share_of_its_oxygens_on_Si": 0.29, "share_of_its_oxygens_on_Hf": 0.57}}, "Si_O_Si_bridges": 42, "oxygens_on_one_Si": 12, "O_O_bonds": 0}, "structure_from_the_learned_potentials": {"cell_angstrom": [10.5, 10.5, 29.0], "elements": "O Si Si O Si Si O O O O O O O O Si Si O Si O O Si O Si O O O O O O O O O Si Si Si Si O Si O O O O O O O O O Si Si Si O O Si O Si Si Si O O Si O Si O O O O O O O O Si O O O O Hf O Hf Hf O O Hf O O Hf O O O O O O O O O Hf O O O O Hf Hf O Hf Hf Hf O O Hf O Hf O O Hf Hf Hf O Hf O Hf Hf O Hf O O O O O O O O O O O O Hf O O Hf O O Hf Hf O O O O Al O O O O Al O Te Al O O O Al Al Te O Al O O", "tags": "001111010100100111101010100001111000001110011111100001000101111000001001212112212111211222221112121212211222212222211212111111122121111222211212111111111111111111111", "positions_angstrom": [[3.792, 8.636, 7.816], [7.759, 6.128, 6.083], [9.69, 1.053, 9.549], [6.444, 0.303, 10.355], [10.389, 8.771, 9.002], [1.455, 10.192, 10.898], [2.529, 9.743, 5.887], [4.386, 5.113, 10.016], [0.84, 8.974, 7.69], [9.634, 7.387, 9.009], [9.82, 1.981, 8.219], [0.315, 0.647, 6.199], [0.828, 8.823, 10.33], [5.934, 2.507, 5.793], [5.158, 8.145, 8.557], [7.165, 1.541, 11.204], [9.26, 3.923, 12.254], [3.152, 1.221, 9.263], [2.689, 5.061, 15.667], [5.305, 6.587, 8.175], [2.992, 2.915, 11.81], [7.894, 6.068, 7.694], [5.08, 5.148, 11.501], [7.062, 10.428, 5.747], [8.693, 1.578, 10.694], [6.581, 5.103, 5.635], [7.075, 1.338, 7.945], [5.059, 8.904, 5.51], [7.426, 7.683, 5.674], [5.1, 8.353, 10.138], [4.152, 9.168, 12.545], [6.968, 1.582, 12.79], [8.334, 5.12, 11.655], [0.003, 4.905, 6.222], [1.467, 10.311, 6.972], [2.9, 5.617, 6.016], [6.392, 8.9, 7.815], [5.436, 4.038, 6.1], [4.157, 4.012, 12.22], [4.836, 6.637, 12.089], [6.361, 2.644, 10.238], [0.161, 3.307, 6.069], [8.515, 2.015, 5.896], [6.692, 4.854, 11.682], [1.512, 10.144, 12.518], [0.585, 0.955, 10.372], [2.988, 2.562, 10.175], [0.103, 3.423, 13.098], [6.065, 1.409, 9.184], [7.073, 1.446, 6.326], [10.377, 5.223, 7.821], [4.625, 1.343, 8.524], [3.629, 8.592, 6.18], [8.751, 5.192, 10.062], [6.535, 8.962, 6.176], [9.963, 1.967, 6.599], [4.356, 5.309, 8.44], [0.272, 4.377, 14.359], [9.2, 5.596, 5.501], [4.175, 4.738, 16.138], [2.949, 10.461, 10.293], [5.17, 8.214, 11.777], [9.356, 10.031, 9.054], [1.372, 5.433, 5.548], [4.016, 4.548, 5.429], [2.956, 5.472, 7.642], [5.168, 4.098, 7.715], [2.117, 0.875, 8.045], [3.476, 1.59, 12.598], [3.246, 7.139, 5.608], [9.157, 5.873, 8.674], [10.346, 1.869, 13.508], [4.284, 7.5, 23.571], [2.606, 3.457, 18.172], [0.786, 10.314, 23.526], [6.021, 10.348, 19.371], [4.27, 9.027, 19.714], [0.786, 3.695, 22.036], [4.286, 8.946, 22.049], [2.636, 0.008, 14.774], [6.038, 5.11, 21.555], [2.655, 5.019, 19.439], [8.258, 4.226, 17.427], [6.127, 3.21, 18.384], [4.285, 3.694, 22.038], [0.319, 4.303, 17.259], [1.5, 3.438, 12.189], [6.038, 10.36, 21.565], [0.785, 5.06, 23.511], [7.784, 10.314, 23.526], [7.788, 5.061, 23.511], [2.536, 5.108, 21.555], [0.907, 1.196, 19.431], [7.805, 4.396, 19.948], [2.505, 10.408, 19.452], [7.783, 2.256, 23.567], [7.731, 9.052, 19.995], [7.783, 7.501, 23.57], [5.94, 0.154, 14.927], [6.035, 6.356, 23.141], [8.056, 8.039, 13.563], [4.284, 2.254, 23.569], [0.786, 8.948, 22.051], [0.932, 2.432, 17.696], [0.338, 0.131, 14.274], [2.536, 2.58, 21.754], [9.536, 7.833, 21.76], [7.786, 8.947, 22.05], [9.534, 10.36, 21.57], [5.939, 5.118, 19.359], [6.035, 7.833, 21.758], [2.535, 10.361, 21.567], [9.535, 6.355, 23.141], [9.534, 1.113, 23.15], [2.535, 6.356, 23.141], [0.788, 9.235, 19.937], [9.522, 4.898, 18.948], [0.786, 2.256, 23.566], [9.602, 0.174, 19.489], [6.035, 1.109, 23.148], [2.422, 9.101, 17.748], [0.501, 8.006, 17.508], [9.506, 2.149, 18.434], [0.705, 1.318, 16.085], [9.399, 6.854, 18.605], [6.691, 6.69, 18.105], [4.263, 1.061, 19.772], [9.535, 2.581, 21.756], [4.29, 10.312, 23.523], [5.319, 0.61, 17.512], [4.287, 5.06, 23.512], [4.329, 6.398, 19.881], [0.759, 4.212, 19.881], [9.424, 9.33, 18.035], [3.839, 7.564, 18.302], [9.536, 5.108, 21.554], [6.034, 2.581, 21.755], [7.784, 3.695, 22.037], [2.536, 7.834, 21.759], [4.33, 3.822, 19.927], [4.278, 2.331, 18.177], [2.535, 1.111, 23.149], [7.584, 1.126, 19.285], [0.786, 7.5, 23.57], [9.328, 9.511, 13.731], [4.507, 3.112, 16.182], [3.213, 10.456, 13.142], [6.651, 8.548, 12.336], [0.656, 9.358, 15.964], [5.44, 5.505, 15.47], [4.839, 8.16, 16.576], [5.77, 9.727, 16.442], [0.342, 6.738, 16.106], [5.906, 1.983, 14.394], [2.036, 10.412, 16.403], [1.991, 6.711, 18.504], [6.841, 9.262, 17.749], [7.253, 7.764, 15.336], [8.022, 8.1, 18.472], [6.134, 6.865, 16.315], [7.731, 2.424, 17.602], [8.628, 6.456, 12.514], [0.921, 5.138, 15.761], [2.684, 1.04, 17.632], [4.303, 5.403, 17.707]]}, "structure_after_r2SCAN": {"cell_angstrom": [10.5, 10.5, 29.0], "elements": "O Si Si O Si Si O O O O O O O O Si Si O Si O O Si O Si O O O O O O O O O Si Si Si Si O Si O O O O O O O O O Si Si Si O O Si O Si Si Si O O Si O Si O O O O O O O O Si O O O O Hf O Hf Hf O O Hf O O Hf O O O O O O O O O Hf O O O O Hf Hf O Hf Hf Hf O O Hf O Hf O O Hf Hf Hf O Hf O Hf Hf O Hf O O O O O O O O O O O O Hf O O Hf O O Hf Hf O O O O Al O O O O Al O Te Al O O O Al Al Te O Al O O", "tags": "001111010100100111101010100001111000001110011111100001000101111000001001212112212111211222221112121212211222212222211212111111122121111222211212111111111111111111111", "positions_angstrom": [[3.792, 8.636, 7.816], [7.759, 6.128, 6.083], [9.698, 1.033, 9.536], [6.414, 0.302, 10.335], [10.394, 8.755, 9.001], [1.496, 10.181, 10.845], [2.529, 9.743, 5.887], [4.384, 5.051, 10.02], [0.84, 8.974, 7.69], [9.638, 7.372, 9.054], [9.82, 1.981, 8.219], [0.315, 0.647, 6.199], [0.844, 8.812, 10.33], [5.934, 2.507, 5.793], [5.158, 8.145, 8.557], [7.162, 1.529, 11.161], [9.321, 3.84, 12.064], [3.175, 1.171, 9.244], [2.508, 5.198, 15.357], [5.305, 6.587, 8.175], [3.077, 2.896, 11.84], [7.894, 6.068, 7.694], [5.143, 5.121, 11.468], [7.062, 10.428, 5.747], [8.7, 1.514, 10.703], [6.581, 5.103, 5.635], [7.075, 1.338, 7.945], [5.059, 8.904, 5.51], [7.426, 7.683, 5.674], [5.101, 8.336, 10.131], [4.179, 9.071, 12.519], [6.818, 1.633, 12.724], [8.369, 5.05, 11.576], [0.003, 4.905, 6.222], [1.467, 10.311, 6.972], [2.9, 5.617, 6.016], [6.392, 8.9, 7.815], [5.436, 4.038, 6.1], [4.256, 3.96, 12.252], [4.866, 6.586, 12.057], [6.394, 2.652, 10.194], [0.161, 3.307, 6.069], [8.515, 2.015, 5.896], [6.73, 4.801, 11.669], [1.63, 10.23, 12.456], [0.619, 0.942, 10.33], [3.071, 2.454, 10.274], [0.066, 3.34, 13.009], [6.067, 1.412, 9.164], [7.073, 1.446, 6.326], [10.377, 5.223, 7.821], [4.625, 1.343, 8.524], [3.629, 8.592, 6.18], [8.708, 5.121, 9.989], [6.535, 8.962, 6.176], [9.963, 1.967, 6.599], [4.356, 5.309, 8.44], [0.14, 4.319, 14.236], [9.2, 5.596, 5.501], [3.981, 4.817, 15.819], [3.001, 10.412, 10.264], [5.219, 8.154, 11.745], [9.362, 10.013, 9.054], [1.372, 5.433, 5.548], [4.016, 4.548, 5.429], [2.956, 5.472, 7.642], [5.168, 4.098, 7.715], [2.117, 0.875, 8.045], [3.8, 1.6, 12.791], [3.246, 7.139, 5.608], [9.157, 5.873, 8.674], [10.239, 1.803, 13.322], [4.097, 7.527, 23.246], [2.442, 3.531, 17.832], [0.6, 10.341, 23.202], [5.834, 10.39, 19.067], [4.115, 9.074, 19.398], [0.599, 3.721, 21.712], [4.1, 8.973, 21.724], [2.641, 0.013, 14.736], [5.851, 5.136, 21.23], [2.454, 5.063, 19.133], [8.114, 4.278, 17.106], [5.931, 3.313, 17.968], [4.098, 3.72, 21.714], [0.161, 4.378, 17.037], [1.6, 3.288, 12.283], [5.851, 10.386, 21.24], [0.598, 5.086, 23.187], [7.597, 10.34, 23.201], [7.601, 5.088, 23.187], [2.349, 5.135, 21.231], [0.703, 1.219, 19.158], [7.606, 4.389, 19.614], [2.33, 10.453, 19.188], [7.596, 2.283, 23.242], [7.54, 9.113, 19.644], [7.596, 7.527, 23.245], [5.411, 0.288, 14.587], [5.848, 6.383, 22.817], [8.137, 7.938, 13.441], [4.097, 2.281, 23.245], [0.599, 8.974, 21.727], [0.76, 2.48, 17.461], [0.275, 0.098, 14.103], [2.35, 2.606, 21.429], [9.349, 7.86, 21.435], [7.599, 8.974, 21.726], [9.348, 10.386, 21.245], [5.755, 5.163, 19.06], [5.848, 7.86, 21.434], [2.348, 10.387, 21.242], [9.348, 6.381, 22.817], [9.347, 1.139, 22.826], [2.348, 6.382, 22.817], [0.589, 9.247, 19.586], [9.336, 4.946, 18.67], [0.599, 2.283, 23.241], [9.398, 0.201, 19.173], [5.848, 1.135, 22.824], [2.278, 9.14, 17.508], [0.309, 8.029, 17.279], [9.313, 2.184, 18.116], [0.56, 1.319, 15.868], [9.182, 6.9, 18.303], [6.474, 6.758, 17.814], [4.1, 1.129, 19.494], [9.348, 2.608, 21.431], [4.103, 10.339, 23.198], [5.103, 0.692, 17.215], [4.1, 5.086, 23.187], [4.128, 6.441, 19.562], [0.579, 4.202, 19.564], [9.22, 9.375, 17.698], [3.68, 7.604, 17.995], [9.349, 5.135, 21.229], [5.847, 2.607, 21.43], [7.597, 3.722, 21.712], [2.349, 7.861, 21.434], [4.152, 3.871, 19.594], [4.096, 2.396, 17.919], [2.348, 1.137, 22.824], [7.364, 1.219, 18.929], [0.599, 7.527, 23.246], [9.323, 9.48, 13.47], [4.226, 3.155, 15.787], [3.285, 10.322, 13.187], [6.711, 8.476, 12.252], [0.534, 9.365, 15.744], [5.264, 5.547, 15.146], [4.663, 8.199, 16.219], [5.465, 9.828, 16.157], [0.11, 6.798, 15.833], [5.406, 2.078, 14.023], [1.868, 10.44, 16.259], [1.823, 6.745, 18.185], [6.629, 9.344, 17.384], [7.251, 7.666, 15.147], [7.813, 8.164, 18.108], [5.972, 6.892, 16.02], [7.561, 2.497, 17.296], [8.727, 6.372, 12.407], [0.755, 5.218, 15.564], [2.501, 1.108, 17.426], [4.141, 5.44, 17.384]]}, "run_times": ["melt and quench of 2 cells with the learned potential PET-MAD, 64 runs (165 atoms): 1,908 to 4,987 s each on 4 vCPUs (AMD EPYC, Intel Xeon).", "r²SCAN relaxation, 128 runs (165 atoms): 108 to 736 s each on 16 vCPUs (AMD EPYC, Intel Xeon).", "HSE06 single point, 4 runs (165 atoms): 373 to 729 s each on 16 vCPUs (AMD EPYC, Intel Xeon)."]}